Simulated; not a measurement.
{"material": "Ag/Os", "family": "boundaries between two metals", "design": {"metal": "Ag", "partner": "Os"}, "subject": "The boundary between the closest-packed planes of two metals", "method": "The DFT code: r²SCAN with PAW at 420 eV and Gaussian smearing of 0.2 eV, extrapolated to none, with Fe, Co and Ni ferromagnetic. A periodic stack has five closest-packed layers of each metal, in the smallest cell of any rotation that matches within 3%, or else 5%. The learned potential PET-OMat picks the best of 16 translations and sets the stack's period, and DFT then relaxes the atoms. Co is fcc. The clean faces are slabs of eight layers.", "check_against_measurements": {"summary": "Seven pairs were compared with values from hot multilayers and particles: Ag/Ni (0.76 J/m² for epitaxial layers, Josell 1993, or 0.44, Lewis 2000, while ours is turned by 30°), Ag/Co and Ag/Fe (An 2002 and 2003), Al/Pb (Shi 2002), Cu/Co (Watanabe 2008), Cu/Fe (0.52 to 3.3, Monzen 2002 and others) and Cu/Mo (only the geometric mean of an estimate of 0.5 to 2.0, Yeom 2024). The change between two pairs was 0.19 J/m² off, against 0.51 for predicting no change, but for the two pairs that were measured lowest, ours were 4.0 and 2.1 times the values for the same planes. No pair with Au or an hcp metal was checked, and nor was the work of separation.", "properties": {"energy of the boundary between the two metals": {"bar": "missed, with an error of 0.58 in the logarithm of the ratio between two pairs, against a bar of 0.45 and 1.07 for predicting no change, though it met an easier bar of 0.30 J/m² in their difference", "least_change_taken_as_resolved": "0.3 J/m²"}}}, "limits": "The boundary is abrupt, clean and at 0 K, and whether the two metals would mix or react there isn't tested. Its rotation is the one that gives a small cell, which needn't be the lowest in energy, and a real film may choose another. The result is the mean of the stack's two boundaries.", "values": [{"property": "energy of the boundary between the two metals", "value": 1.757, "unit": "J/m²"}, {"property": "work of separation", "value": 2.369, "unit": "J/m²"}], "report": "Ag is fcc, with neighbours 2.903 Å apart in its (111) plane, whose clean face costs 0.91 J/m².\nOs is hcp, with neighbours 2.737 Å apart in its (0001) plane, whose clean face costs 3.22 J/m².\nThe joint's cell sets 12 Ag against 13 Os in each of five layers. To fit, their closest-packed rows are turned 16° apart, and they share a mismatch of 1.9%. The learned potential PET-OMat found and first relaxed its structure, and r²SCAN in the DFT code relaxed its atoms further if its forces asked for that. The stack's period is the potential's, and DFT's stress corrects the energy for it.\nAt 0 K the boundary costs 1.76 J/m² over the equally strained crystals. Parting it into the two unstrained, clean faces takes 2.37 J/m².", "cells": [{"cell": "periodic stack of the two metals", "k_mesh": [4, 4, 2], "energy_eV": -1197062.889202973, "stress_GPa": [[4.6813, 0.0509, -0.0053], [0.0509, 4.5927, 0.0202], [-0.0053, 0.0202, -0.5666]], "total_site_moment_bohr_magnetons": 0.0, "start_made_by": "relaxation in the learned potential PET-OMat", "start_angstrom": {"symbols": ["Ag", "Ag", "Ag", "Ag", "Ag", "Ag", "Ag", "Ag", "Ag", "Ag", "Ag", "Ag", "Ag", "Ag", "Ag", "Ag", "Ag", "Ag", "Ag", "Ag", "Ag", "Ag", "Ag", "Ag", "Ag", "Ag", "Ag", "Ag", "Ag", "Ag", "Ag", "Ag", "Ag", "Ag", "Ag", "Ag", "Ag", "Ag", "Ag", "Ag", "Ag", "Ag", "Ag", "Ag", "Ag", "Ag", "Ag", "Ag", "Ag", "Ag", "Ag", "Ag", "Ag", "Ag", "Ag", "Ag", "Ag", "Ag", "Ag", "Ag", "Os", "Os", "Os", "Os", "Os", "Os", "Os", "Os", "Os", "Os", "Os", "Os", "Os", "Os", "Os", "Os", "Os", "Os", "Os", "Os", "Os", "Os", "Os", "Os", "Os", "Os", "Os", "Os", "Os", "Os", "Os", "Os", "Os", "Os", "Os", "Os", "Os", "Os", "Os", "Os", "Os", "Os", "Os", "Os", "Os", "Os", "Os", "Os", "Os", "Os", "Os", "Os", "Os", "Os", "Os", "Os", "Os", "Os", "Os", "Os", "Os", "Os", "Os", "Os", "Os"], "cell": [[9.962431, 0.0, 0.0], [4.981216, 8.627718, 0.0], [-0.034174, -1.653548, 23.040972]], "positions": [[12.466599, 7.22181, -0.004946], [11.686692, 5.677574, 2.424192], [10.830079, 4.227252, 4.774641], [12.520906, 7.083693, 7.191679], [11.630277, 5.72735, 9.628939], [10.090017, 5.720025, 0.094563], [9.185295, 4.207022, 2.390112], [8.331872, 2.761818, 4.728639], [10.000013, 5.671079, 7.193004], [9.064117, 4.25427, 9.483272], [10.079845, 2.771965, -0.067714], [9.170004, 1.333945, 2.310482], [8.358687, -0.110445, 4.749675], [10.000894, 2.79152, 7.114046], [9.265374, 1.386379, 9.471488], [7.514894, 6.977887, 0.100906], [6.68115, 5.612504, 2.427828], [5.830467, 4.189838, 4.777895], [7.495993, 7.075789, 7.241726], [6.577415, 5.540853, 9.589431], [7.631567, 4.168392, -0.008161], [6.655128, 2.765214, 2.350059], [5.834582, 1.331125, 4.788827], [7.484164, 4.193376, 7.128227], [6.681755, 2.646776, 9.483725], [7.465472, 1.413825, -0.067953], [6.677075, -0.07934, 2.399458], [5.861837, -1.525192, 4.824473], [7.523662, 1.311755, 7.115347], [6.817, -0.150658, 9.5828], [5.08718, 5.567272, -0.042531], [4.179918, 4.209458, 2.378616], [3.333366, 2.780448, 4.803647], [5.007917, 5.62435, 7.194636], [4.131334, 4.139437, 9.630952], [4.905423, 2.752648, -0.040977], [4.14728, 1.348191, 2.438467], [3.346072, -0.099509, 4.851495], [4.991148, 2.75457, 7.185148], [4.248303, 1.259562, 9.633296], [4.913382, -0.048201, 0.099807], [4.186753, -1.533956, 2.481722], [3.357902, -2.982963, 4.814208], [5.026595, -0.111682, 7.240169], [4.09415, -1.563632, 9.636988], [2.555496, 4.315404, -0.043758], [1.694474, 2.791798, 2.360532], [0.864778, 1.337187, 4.763695], [2.516352, 4.233024, 7.193296], [1.655902, 2.9115, 9.580491], [2.418635, 1.251124, -6.5e-05], [1.680136, -0.115316, 2.410846], [0.874004, -1.555998, 4.799527], [2.521186, 1.348535, 7.232073], [1.734513, -0.012439, 9.630092], [-0.009078, -0.176635, -0.063893], [-0.776952, -1.55379, 2.358362], [-1.611993, -2.976594, 4.790753], [0.061291, -0.116859, 7.168328], [-0.69804, -1.554601, 9.625211], [22.573233, 14.507257, 12.095289], [21.382389, 13.411673, 14.168332], [22.535784, 14.50835, 16.305993], [21.382107, 13.409209, 18.454273], [22.551498, 14.527083, 20.502252], [21.784132, 11.874578, 12.116163], [20.614155, 10.752796, 14.166895], [21.762764, 11.85225, 16.314329], [20.615316, 10.74051, 18.463827], [21.743406, 11.878549, 20.522869], [20.976245, 9.225093, 12.095404], [19.849714, 8.086103, 14.156827], [20.998321, 9.19277, 16.310481], [19.861815, 8.082518, 18.453471], [21.004631, 9.181529, 20.528284], [19.866379, 13.861611, 12.084925], [18.707207, 12.739775, 14.166868], [19.851043, 13.842535, 16.31504], [18.704208, 12.730511, 18.46565], [19.85841, 13.845923, 20.529713], [19.0911, 11.193438, 12.092499], [17.937298, 10.07665, 14.157578], [19.08456, 11.18456, 16.315433], [17.936984, 10.078299, 18.463599], [19.085905, 11.182366, 20.548267], [18.318255, 8.528469, 12.072993], [17.168858, 7.425895, 14.156515], [18.321347, 8.531159, 16.305523], [17.17082, 7.438706, 18.451543], [18.358769, 8.532425, 20.523532], [17.180189, 13.145604, 12.085714], [16.032687, 12.058648, 14.168838], [17.172283, 13.167934, 16.315046], [16.012703, 12.058888, 18.454664], [17.154283, 13.136515, 20.52494], [16.387703, 10.481221, 12.096027], [15.243491, 9.406221, 14.16551], [16.402683, 10.514408, 16.310713], [15.24329, 9.413976, 18.4548], [16.394173, 10.519434, 20.528179], [15.622299, 7.864175, 12.091707], [14.475848, 6.758997, 14.16524], [15.635671, 7.86697, 16.306232], [14.493292, 6.768113, 18.456501], [15.657622, 7.890048, 20.532397], [14.501401, 12.481479, 12.11747], [13.334804, 11.40427, 14.17493], [14.487074, 12.506057, 16.310058], [13.324062, 11.397452, 18.451762], [14.456381, 12.511018, 20.50239], [13.688378, 9.857324, 12.1164], [12.55615, 8.741812, 14.167053], [13.71355, 9.851905, 16.310129], [12.573728, 8.739682, 18.455618], [13.689771, 9.859161, 20.531821], [12.923642, 7.203756, 12.085262], [11.810242, 6.08364, 14.165518], [12.953467, 7.197582, 16.310594], [11.817436, 6.086198, 18.453774], [12.966827, 7.170599, 20.532916], [10.27806, 6.527176, 12.092507], [9.132749, 5.427621, 14.166185], [10.276971, 6.534936, 16.305964], [9.123422, 5.431802, 18.444685], [10.285661, 6.508026, 20.502835]]}, "relaxed_by_dft_angstrom": {"symbols": ["Ag", "Ag", "Ag", "Ag", "Ag", "Ag", "Ag", "Ag", "Ag", "Ag", "Ag", "Ag", "Ag", "Ag", "Ag", "Ag", "Ag", "Ag", "Ag", "Ag", "Ag", "Ag", "Ag", "Ag", "Ag", "Ag", "Ag", "Ag", "Ag", "Ag", "Ag", "Ag", "Ag", "Ag", "Ag", "Ag", "Ag", "Ag", "Ag", "Ag", "Ag", "Ag", "Ag", "Ag", "Ag", "Ag", "Ag", "Ag", "Ag", "Ag", "Ag", "Ag", "Ag", "Ag", "Ag", "Ag", "Ag", "Ag", "Ag", "Ag", "Os", "Os", "Os", "Os", "Os", "Os", "Os", "Os", "Os", "Os", "Os", "Os", "Os", "Os", "Os", "Os", "Os", "Os", "Os", "Os", "Os", "Os", "Os", "Os", "Os", "Os", "Os", "Os", "Os", "Os", "Os", "Os", "Os", "Os", "Os", "Os", "Os", "Os", "Os", "Os", "Os", "Os", "Os", "Os", "Os", "Os", "Os", "Os", "Os", "Os", "Os", "Os", "Os", "Os", "Os", "Os", "Os", "Os", "Os", "Os", "Os", "Os", "Os", "Os", "Os"], "cell": [[9.962431, 0.0, 0.0], [4.981216, 8.627718, 0.0], [-0.034174, -1.653548, 23.040972]], "positions": [[12.483448, 7.203617, 0.022764], [11.686082, 5.674435, 2.431144], [10.82975, 4.228175, 4.776971], [12.516257, 7.08122, 7.18173], [11.629287, 5.70934, 9.603674], [10.074025, 5.71719, 0.110862], [9.180761, 4.208222, 2.402053], [8.332579, 2.762307, 4.733999], [10.001362, 5.668701, 7.18208], [9.081392, 4.242289, 9.466927], [10.063617, 2.784316, -0.037967], [9.169757, 1.335499, 2.325379], [8.358502, -0.109332, 4.75174], [10.000989, 2.786987, 7.108729], [9.250225, 1.37606, 9.457864], [7.51576, 6.997205, 0.11752], [6.680759, 5.61485, 2.434111], [5.831913, 4.18999, 4.780553], [7.498065, 7.076554, 7.226242], [6.589129, 5.56052, 9.561257], [7.603631, 4.165774, 0.020354], [6.655073, 2.763439, 2.366865], [5.83406, 1.331386, 4.789804], [7.485889, 4.195975, 7.122399], [6.685118, 2.663226, 9.467145], [7.460831, 1.398536, -0.0388], [6.679484, -0.083725, 2.411277], [5.861524, -1.525454, 4.821802], [7.519175, 1.311693, 7.109474], [6.793959, -0.15565, 9.555644], [5.084358, 5.574483, -0.020136], [4.180841, 4.210053, 2.388403], [3.333586, 2.780491, 4.802322], [5.007578, 5.628157, 7.184942], [4.144856, 4.143977, 9.605181], [4.907885, 2.755172, -0.018751], [4.152274, 1.350353, 2.445197], [3.346981, -0.100051, 4.84613], [4.991659, 2.756795, 7.176118], [4.247389, 1.263372, 9.608304], [4.924351, -0.05509, 0.116166], [4.188592, -1.533852, 2.489747], [3.35836, -2.983412, 4.812623], [5.022886, -0.112663, 7.225028], [4.103079, -1.565515, 9.613184], [2.551214, 4.314016, -0.020812], [1.693085, 2.79522, 2.37661], [0.863597, 1.337606, 4.763852], [2.519281, 4.230764, 7.18333], [1.672594, 2.887224, 9.551993], [2.425866, 1.279785, 0.029781], [1.685206, -0.110648, 2.423009], [0.875503, -1.557002, 4.800506], [2.521351, 1.343993, 7.215681], [1.732791, -0.021403, 9.605734], [0.004882, -0.166245, -0.033701], [-0.772999, -1.552617, 2.373041], [-1.61206, -2.976051, 4.790235], [0.057199, -0.118646, 7.159274], [-0.709394, -1.54969, 9.601137], [22.570099, 14.514303, 12.077868], [21.383767, 13.410045, 14.144449], [22.536324, 14.509008, 16.304348], [21.381599, 13.408715, 18.477131], [22.546919, 14.525788, 20.519339], [21.7779, 11.871598, 12.09961], [20.613751, 10.751124, 14.141991], [21.761279, 11.854014, 16.314824], [20.616557, 10.740118, 18.485276], [21.740524, 11.875741, 20.540171], [20.972578, 9.218807, 12.077616], [19.85161, 8.084562, 14.134137], [20.997492, 9.19401, 16.30989], [19.861959, 8.082556, 18.477505], [21.000939, 9.185881, 20.546713], [19.867868, 13.86293, 12.066835], [18.707376, 12.73887, 14.141878], [19.849809, 13.842862, 16.314307], [18.704724, 12.731369, 18.486807], [19.856152, 13.845821, 20.546395], [19.091927, 11.191715, 12.07345], [17.938328, 10.077296, 14.133404], [19.082887, 11.184915, 16.316069], [17.936633, 10.077192, 18.486059], [19.084375, 11.183513, 20.56497], [18.318749, 8.52883, 12.055226], [17.169505, 7.425618, 14.133822], [18.321684, 8.530824, 16.303411], [17.170384, 7.43696, 18.475183], [18.354288, 8.537969, 20.541896], [17.181248, 13.143072, 12.067323], [16.032032, 12.059037, 14.144613], [17.171019, 13.165821, 16.314399], [16.013874, 12.057262, 18.477271], [17.158769, 13.137557, 20.54142], [16.394585, 10.481186, 12.078237], [15.245397, 9.405841, 14.141272], [16.401272, 10.511649, 16.310062], [15.243565, 9.412419, 18.476712], [16.39648, 10.518798, 20.546556], [15.624745, 7.866035, 12.074451], [14.478354, 6.75766, 14.141603], [15.634788, 7.86562, 16.304786], [14.491875, 6.767915, 18.478245], [15.65725, 7.892494, 20.551289], [14.500364, 12.488239, 12.101089], [13.335329, 11.403717, 14.149383], [14.486267, 12.504815, 16.30939], [13.325686, 11.397481, 18.473257], [14.46184, 12.507466, 20.518694], [13.692947, 9.854343, 12.100202], [12.558646, 8.741965, 14.142982], [13.711283, 9.851497, 16.31017], [12.573915, 8.74032, 18.477309], [13.685897, 9.8597, 20.550841], [12.922958, 7.203382, 12.067864], [11.812231, 6.084003, 14.141994], [12.952028, 7.197063, 16.309424], [11.816285, 6.086319, 18.47576], [12.966386, 7.170193, 20.550708], [10.276963, 6.527257, 12.074308], [9.133497, 5.428453, 14.143235], [10.277854, 6.53433, 16.303839], [9.124064, 5.430915, 18.469626], [10.286036, 6.516276, 20.519921]]}}], "run_times": ["r²SCAN equation of state in the DFT code (1 atoms): 14 s on 16 vCPUs (Intel Xeon).", "r²SCAN lattice constants in the DFT code (2 atoms): 30 s on 16 vCPUs (Intel Xeon).", "search for the joint's structure with the learned potential PET-OMat (125 atoms): 66 s on 16 vCPUs (AMD EPYC).", "r²SCAN relaxation (125 atoms): 522 s on 60 vCPUs (AMD EPYC).", "r²SCAN energy of the strained crystal, 4 runs (1 atoms): 7 to 38 s each on 16 vCPUs (AMD EPYC, Intel Xeon).", "r²SCAN relaxation, 2 runs (8 atoms): 14 to 21 s each on 16 vCPUs (AMD EPYC, Intel Xeon)."]}